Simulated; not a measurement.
{"material": "Zr₃Si₂ on O-terminated diamond(110)", "family": "contacts to diamond", "design": {"semiconductor": "diamond", "face": "(110)", "contact": "Zr3Si2", "termination": "O"}, "name": "Zr₃Si₂ on O-terminated diamond(110)", "semiconductor": "diamond", "semiconductor_face": "(110)", "contact": "Zr3Si2", "contact_structure": "U₃Si₂ type", "contact_space_group": "P4/mbm", "spin": "none, so any magnetic order is left out", "terminating_element": "O", "segregated_element": null, "method": "Periodic cells of alternating semiconductor and contact, each with two interfaces and its own orientation of the contact, which takes the strain. The learned potential PET-MAD chose each cell's endings and arrangement. Our DFT code then relaxed all but the semiconductor's middle in r²SCAN (PAW, 480 eV). A barrier joins r²SCAN's Fermi level to the bulk's HSE06 band edges through the electrostatic potential in that middle, with spin–orbit coupling in the valence edge. It and the interface energy are means of the cell's two interfaces. The interface energy is against the bulk semiconductor and the strained contact, whose strain energy is the learned potential's, at the chemical potentials given, which are in the middle of any range that is left free, and against the pure element for any added atoms. That with no reservoir has each cell at the potentials that favour it least, of those that the two crystals allow. A relaxation has settled once its forces are under 0.12 eV/Å and the next step promises under 0.03 eV, or once they are under 0.35 eV/Å and two steps have gained under 0.03 eV.", "check_against_measurements": {"summary": "This method failed its comparison with measurements on such contacts. Against published hole barriers of 38 contacts on bare or terminated diamond, it was 0.62 eV off (root mean square), and 0.31 eV too high on average. The difference between two contacts or terminations was 0.66 eV off, which ties with the 0.67 eV of predicting none. Compounds and interface energies are unchecked. That comparison came before terminated faces were made to keep their order, and a rerun of most of those cases was no better. The calculated gap is 5.30 eV, against a measured 5.47 (as quoted by Baumann and Nemanich, Journal of Applied Physics 83, 2072, 1998). So these values are this method's, and aren't known to be a real contact's.", "properties": {}}, "notes": ["with one cell, the barrier is that of the arrangement found, and another search could give a different one", "the interface energy includes the added atoms' binding, against their own gas or crystal, so it can be negative", "every interface is clean and at 0 K; the search lets the outer 3 to 4 Å of each crystal mix, which for a reactive metal can take up most or all of the contact, as that may be only 11 Å thick", "the search is short and can miss the lowest arrangement, and the barriers have no image lowering or band bending", "the k-mesh is shifted to leave out the zone's centre, so states at a band's very edge aren't sampled; a negative barrier means that the Fermi level lies in the band, and its size is rough", "VASP supplied the band edges' small steps from the k-mesh to the true extrema, and the spin–orbit shift", "each face has one terminating atom for each of its outer atoms, and the search favoured arrangements that keep that layer on it under the contact"], "caution": "Some of these results are doubtful; see the notes after them.", "electron_barrier_eV": 3.17, "hole_barrier_eV": 2.13, "hse06_band_gap_eV": 5.3, "interface_energy_J_per_m2": -4.31, "interface_energy_with_no_reservoir_J_per_m2": -4.02, "values_are": "means over the cells", "cells_without_a_result": 0, "barrier_standard_error_eV": 0.52, "barrier_standard_error_is": "from the 0.52 eV by which such a contact's cells usually scatter", "chemical_potentials_against_the_elements_eV": {"C": 0.0, "Zr": -0.78, "Si": -1.17}, "cells": [{"contact_face": "(100)", "contact_strains_percent": [1.8, 0.2], "area_angstrom2": 53.8, "formula": "C168O24Si17Zr28", "electron_barrier_eV": 3.17, "hole_barrier_eV": 2.13, "interface_energy_J_per_m2": -4.31, "k_mesh": [4, 4, 1], "largest_force_eV_per_angstrom": 0.306, "relaxation_settled": true, "thickest_mixed_layer_angstrom": 0.0, "contact_atoms": 45, "contact_atoms_over_3.6_angstrom_from_the_semiconductors": 36, "structure_from_the_learned_potential": {"lattice_angstrom": [[0.0, 7.121, 0.0], [-7.553, 0.0, 0.0], [0.331, 3.687, 36.748]], "species": ["Si", "Si", "Zr", "Zr", "Si", "Si", "Zr", "Zr", "Zr", "Zr", "O", "O", "O", "O", "O", "O", "O", "O", "O", "O", "O", "O", "C", "C", "C", "C", "C", "C", "C", "C", "C", "C", "C", "C", "C", "C", "C", "C", "C", "C", "C", "C", "C", "C", "C", "C", "C", "C", "C", "C", "C", "C", "C", "C", "C", "C", "C", "C", "C", "C", "C", "C", "C", "C", "C", "C", "C", "C", "C", "C", "C", "C", "C", "C", "C", "C", "C", "C", "C", "C", "C", "C", "C", "C", "C", "C", "C", "C", "C", "C", "C", "C", "C", "C", "C", "C", "C", "C", "C", "C", "C", "C", "C", "C", "C", "C", "C", "C", "C", "C", "C", "C", "C", "C", "C", "C", "C", "C", "C", "C", "C", "C", "C", "C", "C", "C", "C", "C", "C", "C", "C", "C", "C", "C", "C", "C", "C", "C", "C", "C", "C", "C", "C", "C", "C", "C", "C", "C", "C", "C", "C", "C", "C", "C", "C", "C", "C", "C", "C", "C", "C", "C", "C", "C", "C", "C", "C", "C", "C", "C", "C", "C", "C", "C", "C", "C", "C", "C", "C", "C", "C", "C", "C", "C", "C", "C", "C", "C", "C", "C", "O", "O", "O", "O", "O", "O", "O", "O", "O", "O", "O", "Si", "Zr", "Zr", "O", "Zr", "Zr", "Si", "Si", "Zr", "Zr", "Si", "Si", "Zr", "Zr", "Zr", "Zr", "Si", "Si", "Zr", "Zr", "Si", "Si", "Zr", "Zr", "Zr", "Zr", "Si", "Si", "Zr", "Zr", "Si", "Si", "Zr", "Zr", "Zr", "Zr"], "cartesian_positions_angstrom": [[-2.866, 6.355, -13.98], [-6.617, 6.344, -13.903], [-2.892, 1.806, -13.025], [-6.607, 1.803, -12.922], [-6.626, 4.493, -12.323], [-2.889, 4.517, -12.474], [-4.558, 6.463, -11.308], [-1.114, 3.333, -10.949], [-1.034, 6.444, -11.172], [-4.643, 3.371, -10.799], [-0.92, 1.405, -11.803], [-4.683, 1.443, -11.77], [-1.253, 4.917, -9.551], [-6.225, 4.447, -9.692], [-3.793, 4.867, -9.558], [-5.16, 6.907, -9.556], [-2.689, 7.288, -10.018], [-6.524, 1.827, -9.285], [-2.414, 2.814, -9.435], [-7.743, 2.506, -9.151], [-7.597, 6.868, -9.565], [-4.521, 2.329, -8.939], [-3.978, 1.198, -8.21], [-1.479, 0.707, -7.997], [-1.233, 4.41, -8.238], [-2.655, 0.692, -8.845], [-5.152, 0.18, -8.263], [-6.241, 4.194, -8.331], [-3.749, 4.418, -8.235], [-2.484, 3.533, -8.208], [-0.13, 0.082, -8.244], [-6.449, 0.987, -8.095], [-7.566, 3.475, -8.094], [-4.926, 3.43, -8.035], [-1.26, 5.344, -6.998], [-6.263, 5.321, -7.062], [-1.343, 1.723, -6.871], [-3.79, 1.792, -6.853], [-2.456, 6.242, -6.904], [-3.743, 5.409, -7.045], [-5.042, 6.25, -7.055], [-2.53, 2.662, -6.908], [-0.005, 6.185, -7.031], [-0.058, 2.639, -6.864], [-6.351, 1.798, -6.839], [-5.049, 2.655, -6.798], [-3.771, 0.88, -5.662], [-1.28, 0.854, -5.618], [-2.53, -0.035, -5.652], [-1.262, 4.464, -5.68], [-5.032, -0.018, -5.71], [-6.298, 4.462, -5.708], [-3.772, 4.472, -5.68], [-2.52, 3.575, -5.685], [-0.016, 3.562, -5.661], [-0.005, 7.092, -5.692], [-6.302, 0.856, -5.653], [-5.046, 3.579, -5.644], [-1.27, 1.782, -4.396], [-1.276, 5.327, -4.414], [-3.781, 5.355, -4.428], [-2.513, 6.222, -4.389], [-3.784, 1.774, -4.403], [-6.325, 5.343, -4.427], [-5.057, 6.218, -4.436], [-2.53, 2.679, -4.408], [-0.006, 2.668, -4.404], [-0.026, 6.219, -4.422], [-6.301, 1.768, -4.402], [-5.044, 2.677, -4.4], [0.0, 0.0, -3.147], [-1.259, 4.451, -3.147], [0.0, 3.561, -3.147], [-1.259, 0.89, -3.147], [-5.036, 0.0, -3.147], [-6.294, 4.451, -3.147], [-5.036, 3.561, -3.147], [-6.294, 0.89, -3.147], [-2.518, 0.0, -3.147], [-3.777, 4.451, -3.147], [-2.518, 3.561, -3.147], [-3.777, 0.89, -3.147], [-6.294, 1.78, -1.888], [0.0, 6.231, -1.888], [-6.294, 5.341, -1.888], [0.0, 2.67, -1.888], [-3.777, 1.78, -1.888], [-5.036, 6.231, -1.888], [-3.777, 5.341, -1.888], [-5.036, 2.67, -1.888], [-1.259, 1.78, -1.888], [-2.518, 6.231, -1.888], [-1.259, 5.341, -1.888], [-2.518, 2.67, -1.888], [-5.036, 3.561, -0.629], [-6.294, 0.89, -0.629], [-5.036, 0.0, -0.629], [-6.294, 4.451, -0.629], [-2.518, 3.561, -0.629], [-3.777, 0.89, -0.629], [-2.518, 0.0, -0.629], [-3.777, 4.451, -0.629], [0.0, 3.561, -0.629], [-1.259, 0.89, -0.629], [0.0, 0.0, -0.629], [-1.259, 4.451, -0.629], [-3.777, 5.341, 0.629], [-5.036, 2.67, 0.629], [-3.777, 1.78, 0.629], [-5.036, 6.231, 0.629], [-1.259, 5.341, 0.629], [-2.518, 2.67, 0.629], [-1.259, 1.78, 0.629], [-2.518, 6.231, 0.629], [-6.294, 5.341, 0.629], [-7.553, 2.67, 0.629], [-6.294, 1.78, 0.629], [-7.553, 6.231, 0.629], [-2.518, 0.0, 1.888], [-3.777, 4.451, 1.888], [-2.518, 3.561, 1.888], [-3.777, 0.89, 1.888], [0.0, 0.0, 1.888], [-1.259, 4.451, 1.888], [0.0, 3.561, 1.888], [-1.259, 0.89, 1.888], [-5.036, 0.0, 1.888], [-6.294, 4.451, 1.888], [-5.036, 3.561, 1.888], [-6.294, 0.89, 1.888], [-1.259, 1.78, 3.147], [-2.518, 6.231, 3.147], [-1.259, 5.341, 3.147], [-2.518, 2.67, 3.147], [-6.294, 1.78, 3.147], [-7.553, 6.231, 3.147], [-6.294, 5.341, 3.147], [-7.553, 2.67, 3.147], [-3.777, 1.78, 3.147], [-5.036, 6.231, 3.147], [-3.777, 5.341, 3.147], [-5.036, 2.67, 3.147], [-6.298, 4.444, 4.378], [-5.034, 3.554, 4.388], [-0.004, 3.55, 4.391], [-6.294, 0.879, 4.419], [-7.556, -0.01, 4.408], [-3.774, 4.451, 4.421], [-3.765, 0.884, 4.423], [-5.024, 0.001, 4.404], [-1.263, 4.446, 4.42], [-1.252, 0.89, 4.419], [-2.52, 3.554, 4.414], [-2.506, 0.0, 4.421], [-6.287, 5.342, 5.607], [-5.031, 2.669, 5.632], [-0.007, 2.666, 5.632], [-5.028, 6.238, 5.647], [-0.001, 6.23, 5.663], [-6.293, 1.772, 5.678], [-2.522, 6.242, 5.688], [-3.77, 5.354, 5.696], [-1.273, 5.354, 5.69], [-3.767, 1.785, 5.69], [-2.512, 2.68, 5.681], [-1.264, 1.778, 5.694], [0.004, 3.565, 6.828], [-6.289, 4.436, 6.834], [-5.022, 3.568, 6.827], [-5.048, 7.118, 6.911], [-7.546, 7.125, 6.916], [-2.52, 0.011, 6.964], [-1.247, 4.441, 6.967], [-3.759, 4.436, 6.965], [-2.505, 3.567, 6.936], [-6.293, 0.88, 6.972], [-1.249, 0.877, 7.005], [-3.79, 0.872, 6.998], [-6.295, 5.375, 7.929], [-7.513, 2.734, 8.048], [-5.072, 2.734, 8.048], [-5.076, 6.155, 8.125], [-7.508, 6.159, 8.129], [-6.292, 1.886, 8.172], [-2.516, 2.676, 8.181], [-2.513, 6.25, 8.214], [-1.225, 1.861, 8.249], [-3.809, 1.86, 8.243], [-1.245, 5.395, 8.282], [-3.779, 5.394, 8.272], [-7.426, 3.628, 9.04], [-5.176, 3.632, 9.036], [-5.13, 6.951, 9.229], [-7.452, 6.936, 9.242], [-2.52, 3.412, 9.324], [-2.519, 7.009, 9.362], [-6.299, 1.751, 9.62], [-1.137, 1.595, 9.684], [-3.902, 1.605, 9.682], [-1.214, 5.156, 9.746], [-3.816, 5.154, 9.726], [-6.294, 0.295, 10.347], [-0.851, 3.324, 10.666], [-4.202, 3.336, 10.662], [-6.221, 5.594, 11.038], [-1.131, 6.829, 10.974], [-3.916, 6.819, 10.966], [-6.294, 4.568, 12.365], [-2.532, 4.662, 12.403], [-6.306, 1.871, 12.938], [-2.52, 2.021, 13.153], [-6.306, 6.389, 14.033], [-2.528, 6.504, 13.859], [-4.411, 4.355, 14.336], [-0.642, 4.359, 14.325], [-4.419, 0.782, 15.335], [-0.637, 0.781, 15.337], [-6.305, 2.856, 15.66], [-2.525, 2.892, 15.747], [-6.306, 5.556, 16.636], [-2.528, 5.586, 16.591], [-6.302, 1.133, 17.444], [-2.527, 1.136, 17.446], [-4.42, 3.242, 17.81], [-0.632, 3.24, 17.809], [-4.416, 6.806, 18.911], [-0.638, 6.805, 18.908], [-6.305, 4.696, 19.27], [-2.522, 4.698, 19.252], [-6.309, 2.009, 20.122], [-2.522, 2.005, 20.106], [-6.316, 6.407, 21.051], [-2.52, 6.421, 21.029], [-4.418, 4.33, 21.306], [-0.633, 4.32, 21.309], [-4.438, 0.808, 22.336], [-0.626, 0.82, 22.371]]}, "structure_relaxed_in_r2scan": {"lattice_angstrom": [[0.0, 7.121, 0.0], [-7.553, 0.0, 0.0], [0.022, 3.104, 36.899]], "species": ["Si", "Si", "Zr", "Zr", "Si", "Si", "Zr", "Zr", "Zr", "Zr", "O", "O", "O", "O", "O", "O", "O", "O", "O", "O", "O", "O", "C", "C", "C", "C", "C", "C", "C", "C", "C", "C", "C", "C", "C", "C", "C", "C", "C", "C", "C", "C", "C", "C", "C", "C", "C", "C", "C", "C", "C", "C", "C", "C", "C", "C", "C", "C", "C", "C", "C", "C", "C", "C", "C", "C", "C", "C", "C", "C", "C", "C", "C", "C", "C", "C", "C", "C", "C", "C", "C", "C", "C", "C", "C", "C", "C", "C", "C", "C", "C", "C", "C", "C", "C", "C", "C", "C", "C", "C", "C", "C", "C", "C", "C", "C", "C", "C", "C", "C", "C", "C", "C", "C", "C", "C", "C", "C", "C", "C", "C", "C", "C", "C", "C", "C", "C", "C", "C", "C", "C", "C", "C", "C", "C", "C", "C", "C", "C", "C", "C", "C", "C", "C", "C", "C", "C", "C", "C", "C", "C", "C", "C", "C", "C", "C", "C", "C", "C", "C", "C", "C", "C", "C", "C", "C", "C", "C", "C", "C", "C", "C", "C", "C", "C", "C", "C", "C", "C", "C", "C", "C", "C", "C", "C", "C", "C", "C", "C", "C", "O", "O", "O", "O", "O", "O", "O", "O", "O", "O", "O", "Si", "Zr", "Zr", "O", "Zr", "Zr", "Si", "Si", "Zr", "Zr", "Si", "Si", "Zr", "Zr", "Zr", "Zr", "Si", "Si", "Zr", "Zr", "Si", "Si", "Zr", "Zr", "Zr", "Zr", "Si", "Si", "Zr", "Zr", "Si", "Si", "Zr", "Zr", "Zr", "Zr"], "cartesian_positions_angstrom": [[-2.553, 6.905, -13.985], [-6.314, 6.942, -14.02], [-2.545, 2.403, -13.123], [-6.319, 2.38, -13.131], [-6.308, 5.124, -12.495], [-2.553, 5.028, -12.392], [-4.306, 7.091, -11.509], [-0.516, 3.902, -10.964], [-0.823, 7.109, -11.436], [-4.574, 3.849, -10.917], [-0.66, 2.017, -11.879], [-4.449, 2.01, -11.877], [-1.32, 4.866, -9.402], [-6.283, 4.498, -9.659], [-3.753, 4.902, -9.421], [-5.105, 6.914, -9.688], [-2.589, 7.713, -10.214], [-6.566, 1.772, -9.34], [-2.38, 2.606, -9.224], [-7.753, 2.535, -9.184], [-7.702, 6.832, -9.596], [-4.584, 2.453, -8.994], [-4.014, 1.29, -8.294], [-1.618, 0.594, -7.92], [-1.262, 4.335, -8.159], [-2.61, 1.169, -8.986], [-5.112, 0.198, -8.391], [-6.261, 4.211, -8.306], [-3.72, 4.39, -8.168], [-2.487, 3.462, -8.072], [-0.191, 0.048, -8.275], [-6.466, 0.961, -8.174], [-7.574, 3.436, -8.071], [-4.948, 3.457, -8.037], [-1.229, 5.321, -6.956], [-6.266, 5.32, -7.076], [-1.354, 1.695, -6.837], [-3.815, 1.805, -6.865], [-2.383, 6.329, -6.964], [-3.717, 5.431, -7.05], [-5.017, 6.261, -7.088], [-2.543, 2.639, -6.837], [0.013, 6.174, -7.038], [-0.054, 2.597, -6.853], [-6.344, 1.772, -6.882], [-5.062, 2.663, -6.806], [-3.781, 0.858, -5.674], [-1.27, 0.867, -5.598], [-2.501, -0.016, -5.646], [-1.262, 4.454, -5.663], [-5.039, -0.011, -5.724], [-6.293, 4.454, -5.704], [-3.764, 4.494, -5.691], [-2.522, 3.574, -5.647], [-0.02, 3.55, -5.656], [-0.001, 7.096, -5.696], [-6.304, 0.863, -5.67], [-5.04, 3.585, -5.642], [-1.256, 1.779, -4.384], [-1.256, 5.337, -4.408], [-3.776, 5.344, -4.419], [-2.518, 6.223, -4.402], [-3.781, 1.777, -4.409], [-6.299, 5.343, -4.43], [-5.037, 6.226, -4.437], [-2.523, 2.674, -4.391], [0.002, 2.668, -4.393], [0.001, 6.224, -4.421], [-6.293, 1.772, -4.404], [-5.036, 2.679, -4.392], [0.0, 0.0, -3.147], [-1.259, 4.451, -3.147], [0.0, 3.561, -3.147], [-1.259, 0.89, -3.147], [-5.036, 0.0, -3.147], [-6.294, 4.451, -3.147], [-5.036, 3.561, -3.147], [-6.294, 0.89, -3.147], [-2.518, 0.0, -3.147], [-3.777, 4.451, -3.147], [-2.518, 3.561, -3.147], [-3.777, 0.89, -3.147], [-6.294, 1.78, -1.888], [0.0, 6.231, -1.888], [-6.294, 5.341, -1.888], [0.0, 2.67, -1.888], [-3.777, 1.78, -1.888], [-5.036, 6.231, -1.888], [-3.777, 5.341, -1.888], [-5.036, 2.67, -1.888], [-1.259, 1.78, -1.888], [-2.518, 6.231, -1.888], [-1.259, 5.341, -1.888], [-2.518, 2.67, -1.888], [-5.036, 3.561, -0.629], [-6.294, 0.89, -0.629], [-5.036, 0.0, -0.629], [-6.294, 4.451, -0.629], [-2.518, 3.561, -0.629], [-3.777, 0.89, -0.629], [-2.518, 0.0, -0.629], [-3.777, 4.451, -0.629], [0.0, 3.561, -0.629], [-1.259, 0.89, -0.629], [0.0, 0.0, -0.629], [-1.259, 4.451, -0.629], [-3.777, 5.341, 0.629], [-5.036, 2.67, 0.629], [-3.777, 1.78, 0.629], [-5.036, 6.231, 0.629], [-1.259, 5.341, 0.629], [-2.518, 2.67, 0.629], [-1.259, 1.78, 0.629], [-2.518, 6.231, 0.629], [-6.294, 5.341, 0.629], [-7.553, 2.67, 0.629], [-6.294, 1.78, 0.629], [-7.553, 6.231, 0.629], [-2.518, 0.0, 1.888], [-3.777, 4.451, 1.888], [-2.518, 3.561, 1.888], [-3.777, 0.89, 1.888], [0.0, 0.0, 1.888], [-1.259, 4.451, 1.888], [0.0, 3.561, 1.888], [-1.259, 0.89, 1.888], [-5.036, 0.0, 1.888], [-6.294, 4.451, 1.888], [-5.036, 3.561, 1.888], [-6.294, 0.89, 1.888], [-1.259, 1.78, 3.147], [-2.518, 6.231, 3.147], [-1.259, 5.341, 3.147], [-2.518, 2.67, 3.147], [-6.294, 1.78, 3.147], [-7.553, 6.231, 3.147], [-6.294, 5.341, 3.147], [-7.553, 2.67, 3.147], [-3.777, 1.78, 3.147], [-5.036, 6.231, 3.147], [-3.777, 5.341, 3.147], [-5.036, 2.67, 3.147], [-6.297, 4.446, 4.385], [-5.031, 3.556, 4.384], [-0.007, 3.554, 4.384], [-6.293, 0.886, 4.412], [-7.558, 0.003, 4.406], [-3.772, 4.449, 4.416], [-3.77, 0.887, 4.419], [-5.029, 0.002, 4.406], [-1.263, 4.452, 4.418], [-1.265, 0.886, 4.418], [-2.516, 3.556, 4.414], [-2.518, -0.002, 4.42], [-6.294, 5.356, 5.613], [-5.025, 2.666, 5.624], [-0.01, 2.666, 5.627], [-5.032, 6.239, 5.661], [-0.003, 6.238, 5.659], [-6.294, 1.778, 5.672], [-2.519, 6.242, 5.697], [-3.769, 5.354, 5.696], [-1.268, 5.356, 5.698], [-3.775, 1.772, 5.691], [-2.52, 2.666, 5.679], [-1.262, 1.774, 5.689], [-0.009, 3.575, 6.814], [-6.292, 4.437, 6.831], [-5.023, 3.574, 6.813], [-5.042, 7.111, 6.93], [-7.549, 7.108, 6.929], [-2.516, -0.001, 6.991], [-1.263, 4.443, 6.968], [-3.77, 4.444, 6.968], [-2.517, 3.568, 6.927], [-6.297, 0.868, 6.98], [-1.251, 0.87, 7.008], [-3.783, 0.866, 7.008], [-6.293, 5.325, 7.978], [-7.524, 2.746, 8.028], [-5.067, 2.746, 8.028], [-5.072, 6.151, 8.16], [-7.516, 6.149, 8.162], [-6.295, 1.898, 8.163], [-2.519, 2.68, 8.158], [-2.517, 6.231, 8.268], [-1.228, 1.863, 8.231], [-3.809, 1.862, 8.231], [-1.248, 5.37, 8.308], [-3.788, 5.372, 8.308], [-7.444, 3.657, 8.998], [-5.15, 3.658, 8.996], [-5.126, 6.932, 9.265], [-7.46, 6.925, 9.272], [-2.519, 3.432, 9.278], [-2.517, 6.972, 9.421], [-6.294, 1.78, 9.579], [-1.156, 1.604, 9.635], [-3.884, 1.606, 9.636], [-1.2, 5.14, 9.791], [-3.838, 5.139, 9.785], [-6.294, 0.357, 10.37], [-0.854, 3.278, 10.67], [-4.191, 3.279, 10.669], [-6.27, 5.757, 11.114], [-1.106, 6.783, 11.032], [-3.933, 6.781, 11.027], [-6.298, 4.58, 12.334], [-2.522, 4.643, 12.422], [-6.3, 1.93, 12.982], [-2.519, 1.962, 13.176], [-6.3, 6.37, 14.07], [-2.522, 6.48, 13.919], [-4.414, 4.344, 14.34], [-0.629, 4.344, 14.337], [-4.421, 0.746, 15.378], [-0.624, 0.745, 15.38], [-6.299, 2.844, 15.728], [-2.522, 2.874, 15.788], [-6.296, 5.527, 16.671], [-2.524, 5.566, 16.624], [-6.299, 1.101, 17.488], [-2.522, 1.103, 17.499], [-4.419, 3.215, 17.861], [-0.625, 3.215, 17.861], [-4.414, 6.787, 18.958], [-0.632, 6.786, 18.958], [-6.298, 4.68, 19.324], [-2.523, 4.67, 19.3], [-6.303, 2.001, 20.168], [-2.522, 1.995, 20.176], [-6.302, 6.422, 21.075], [-2.52, 6.415, 21.076], [-4.4, 4.285, 21.352], [-0.646, 4.279, 21.353], [-4.393, 0.822, 22.417], [-0.654, 0.832, 22.427]]}}], "notes_on_the_results": {"notes": ["in cell 1 some or most of the terminating atoms have left the carbon, so the face is no longer as it's named", "the search could add or remove atoms at the chemical potentials given, as if from a reservoir, and the interface energy includes what that gained; had the two crystals been their only source, with pure elements left over, the same cells would give −4.02 J/m², or less if those elements reacted in turn"]}, "run_times": ["structure search with the learned potential PET-MAD, 3 runs (232 to 237 atoms): 1,756 to 2,160 s each on 16 vCPUs (AMD EPYC, Intel Xeon).", "r²SCAN relaxation in our DFT code (237 atoms): 482 s on 16 vCPUs (AMD EPYC).", "r²SCAN single point in our DFT code (237 atoms): 1,056 s on 16 vCPUs (Intel Xeon)."]}